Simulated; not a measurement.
{"material": "amorphous Al₂O₃ on GaN", "family": "amorphous insulators on GaN and silicon carbide", "design": {"channel": "GaN", "host": "Al", "guest": "Al", "share": 0.1, "nitrogen": 0}, "what": "one periodic stack of amorphous Al₂O₃ and GaN(0001), with two interfaces", "formula": "Al52Ga120H18N120O87", "method": "Quenched from the melt with the learned potential PET-MAD, and partly relaxed in r²SCAN with the channel's inner planes held. The barriers use this stack's line-up, HSE06 edges for the channel, and dielectric-dependent PBE0 edges for the vibrating glass. The channel is two mirrored halves, whose backs are capped with hydrogen and face each other across a gap.", "check_against_measurements": {"summary": "Barriers for holes were compared with 18 photoemission values from three groups, mostly of simple oxides on GaN. A change of insulator within one group's values was 0.63 eV off, against 1.03 eV for predicting no change, but among the metal oxides alone it was hardly better than predicting no change. Barriers for electrons failed the same check (1.6 eV off, no better than no change), and oxynitrides, the interface's own dipole and the other properties are unchecked.", "properties": {"barrier for holes": {"bar": "missed, with an error in a change of 0.63 eV, where 0.5 was allowed and predicting no change gives 1.03", "least_change_taken_as_resolved": "0.65 eV"}}, "failed": {"barrier for electrons": "an error in a change of 1.63 eV, against a bar of 0.50 and 1.60 for predicting no change"}}, "caveats": ["The hybrid's gaps of these glasses can miss those of real films by about 2 eV either way. Silica's is 9.9 eV against a measured 8.9 (Afanas'ev and Stesmans, 2000), and MgO's barriers on GaN are 2.3 eV for holes and 0.1 for electrons, against a measured 1.2 and 2.8 (Supardan and colleagues, 2019)."], "caution": "Some of these results are doubtful; see the notes after them.", "against_photoemission": "In this design's mean, the insulator's conduction edge over the channel's valence edge is 0.30 eV above the median of 3 series of measurements (whose values span 0.8 eV), and the barrier for holes is within 0.1 eV of the median of 2 series of measurements (whose values span 0.8 eV).", "quench_ps": 14.1, "barriers_ev": {"electrons": 2.747, "holes": 1.349}, "r2scan_gap_at_one_k_point_ev": 1.814, "largest_force_left_ev_angstrom": 0.053, "structure_from_learned_potential": {"lattice_angstrom": [[9.567, 5.524, 0.0], [-9.567, 5.524, 0.0], [0.0, 0.0, 45.219]], "sites_fractional": [["Ga", 0.9975, 0.4983, 0.6198], ["Ga", 0.1642, 0.8293, 0.6204], ["Ga", 0.9995, 0.0043, 0.6173], ["Ga", 0.1611, 0.3308, 0.6203], ["Ga", 0.3216, 0.6556, 0.6173], ["Ga", 0.3327, 0.1642, 0.6208], ["Ga", 0.5007, 0.5071, 0.6237], ["Ga", 0.6609, 0.836, 0.6171], ["Ga", 0.4918, 0.9977, 0.6188], ["Ga", 0.6645, 0.3365, 0.6216], ["Ga", 0.8283, 0.67, 0.6195], ["Ga", 0.8265, 0.1659, 0.6214], ["N", 0.1603, 0.6639, 0.6051], ["N", 0.3266, 0.9956, 0.6051], ["N", 0.1682, 0.1689, 0.606], ["N", 0.3304, 0.4933, 0.6062], ["N", 0.4908, 0.8291, 0.6053], ["N", 0.4991, 0.3383, 0.608], ["N", 0.6636, 0.6698, 0.6053], ["N", 0.8301, 0.0025, 0.6061], ["N", 0.6605, 0.1663, 0.6069], ["N", 0.8317, 0.5037, 0.607], ["N", 0.9982, 0.8347, 0.6061], ["N", 0.9937, 0.3283, 0.6057], ["Ga", 0.1655, 0.6666, 0.5624], ["Ga", 0.3321, 0.9993, 0.5626], ["Ga", 0.1681, 0.1679, 0.5628], ["Ga", 0.3337, 0.4983, 0.5631], ["Ga", 0.4984, 0.8329, 0.5623], ["Ga", 0.5002, 0.3346, 0.5642], ["Ga", 0.6658, 0.666, 0.5626], ["Ga", 0.8331, 0.0011, 0.5625], ["Ga", 0.6662, 0.1671, 0.5634], ["Ga", 0.8332, 0.5003, 0.5634], ["Ga", 0.0, 0.8331, 0.5629], ["Ga", 0.9994, 0.3324, 0.563], ["N", 0.0, 0.5, 0.5489], ["N", 0.1667, 0.8333, 0.5489], ["N", 0.0, 0.0, 0.5489], ["N", 0.1667, 0.3333, 0.5489], ["N", 0.3333, 0.6667, 0.5489], ["N", 0.3333, 0.1667, 0.5489], ["N", 0.5, 0.5, 0.5489], ["N", 0.6667, 0.8333, 0.5489], ["N", 0.5, 0.0, 0.5489], ["N", 0.6667, 0.3333, 0.5489], ["N", 0.8333, 0.6667, 0.5489], ["N", 0.8333, 0.1667, 0.5489], ["Ga", 0.0, 0.5, 0.5056], ["Ga", 0.1667, 0.8333, 0.5056], ["Ga", 0.0, 0.0, 0.5056], ["Ga", 0.1667, 0.3333, 0.5056], ["Ga", 0.3333, 0.6667, 0.5056], ["Ga", 0.3333, 0.1667, 0.5056], ["Ga", 0.5, 0.5, 0.5056], ["Ga", 0.6667, 0.8333, 0.5056], ["Ga", 0.5, 0.0, 0.5056], ["Ga", 0.6667, 0.3333, 0.5056], ["Ga", 0.8333, 0.6667, 0.5056], ["Ga", 0.8333, 0.1667, 0.5056], ["N", 0.1667, 0.6667, 0.4915], ["N", 0.3333, 1.0, 0.4915], ["N", 0.1667, 0.1667, 0.4915], ["N", 0.3333, 0.5, 0.4915], ["N", 0.5, 0.8333, 0.4915], ["N", 0.5, 0.3333, 0.4915], ["N", 0.6667, 0.6667, 0.4915], ["N", 0.8333, 1.0, 0.4915], ["N", 0.6667, 0.1667, 0.4915], ["N", 0.8333, 0.5, 0.4915], ["N", 0.0, 0.8333, 0.4915], ["N", 1.0, 0.3333, 0.4915], ["Ga", 0.1667, 0.6667, 0.4482], ["Ga", 0.3333, 1.0, 0.4482], ["Ga", 0.1667, 0.1667, 0.4482], ["Ga", 0.3333, 0.5, 0.4482], ["Ga", 0.5, 0.8333, 0.4482], ["Ga", 0.5, 0.3333, 0.4482], ["Ga", 0.6667, 0.6667, 0.4482], ["Ga", 0.8333, 1.0, 0.4482], ["Ga", 0.6667, 0.1667, 0.4482], ["Ga", 0.8333, 0.5, 0.4482], ["Ga", 0.0, 0.8333, 0.4482], ["Ga", 1.0, 0.3333, 0.4482], ["N", 0.0, 0.5, 0.434], ["N", 0.1667, 0.8333, 0.434], ["N", 0.0, 0.0, 0.434], ["N", 0.1667, 0.3333, 0.434], ["N", 0.3333, 0.6667, 0.434], ["N", 0.3333, 0.1667, 0.434], ["N", 0.5, 0.5, 0.434], ["N", 0.6667, 0.8333, 0.434], ["N", 0.5, 0.0, 0.434], ["N", 0.6667, 0.3333, 0.434], ["N", 0.8333, 0.6667, 0.434], ["N", 0.8333, 0.1667, 0.434], ["Ga", 0.0, 0.5, 0.3907], ["Ga", 0.1667, 0.8333, 0.3907], ["Ga", 0.0, 0.0, 0.3907], ["Ga", 0.1667, 0.3333, 0.3907], ["Ga", 0.3333, 0.6667, 0.3907], ["Ga", 0.3333, 0.1667, 0.3907], ["Ga", 0.5, 0.5, 0.3907], ["Ga", 0.6667, 0.8333, 0.3907], ["Ga", 0.5, 0.0, 0.3907], ["Ga", 0.6667, 0.3333, 0.3907], ["Ga", 0.8333, 0.6667, 0.3907], ["Ga", 0.8333, 0.1667, 0.3907], ["N", 0.1667, 0.6667, 0.3766], ["N", 0.3333, 1.0, 0.3766], ["N", 0.1667, 0.1667, 0.3766], ["N", 0.3333, 0.5, 0.3766], ["N", 0.5, 0.8333, 0.3766], ["N", 0.5, 0.3333, 0.3766], ["N", 0.6667, 0.6667, 0.3766], ["N", 0.8333, 1.0, 0.3766], ["N", 0.6667, 0.1667, 0.3766], ["N", 0.8333, 0.5, 0.3766], ["N", 0.0, 0.8333, 0.3766], ["N", 1.0, 0.3333, 0.3766], ["H", 0.3333, 1.0, 0.354], ["H", 0.1667, 0.1667, 0.354], ["H", 0.3333, 0.5, 0.354], ["H", 0.5, 0.8333, 0.354], ["H", 0.6667, 0.6667, 0.354], ["H", 0.6667, 0.1667, 0.354], ["H", 0.8333, 0.5, 0.354], ["H", 0.0, 0.8333, 0.354], ["H", 1.0, 0.3333, 0.354], ["Ga", 0.0003, 0.4974, 0.9973], ["Ga", 0.1722, 0.8315, 0.998], ["Ga", 0.0031, 0.9984, 0.0005], ["Ga", 0.1666, 0.332, 0.0084], ["Ga", 0.333, 0.666, 0.0027], ["Ga", 0.3364, 0.1641, 0.0012], ["Ga", 0.5009, 0.5001, 0.0009], ["Ga", 0.6683, 0.8333, 0.0032], ["Ga", 0.5025, 0.9963, 0.9988], ["Ga", 0.6557, 0.3267, 0.9972], ["Ga", 0.8259, 0.6641, 0.9962], ["Ga", 0.8344, 0.1651, 0.0029], ["N", 0.1616, 0.6613, 0.0141], ["N", 0.3364, 0.9981, 0.0139], ["N", 0.1677, 0.1646, 0.0149], ["N", 0.3332, 0.4982, 0.0154], ["N", 0.4998, 0.8325, 0.0157], ["N", 0.4981, 0.3324, 0.0152], ["N", 0.6646, 0.6654, 0.0154], ["N", 0.8392, 0.0002, 0.0157], ["N", 0.6669, 0.1665, 0.0135], ["N", 0.8298, 0.4946, 0.0104], ["N", 0.0012, 0.8295, 0.0118], ["N", 0.0007, 0.3351, 0.0152], ["Ga", 0.1651, 0.6659, 0.0571], ["Ga", 0.3338, 0.9988, 0.0571], ["Ga", 0.1668, 0.1645, 0.0587], ["Ga", 0.3356, 0.5016, 0.0588], ["Ga", 0.5003, 0.8343, 0.0581], ["Ga", 0.5005, 0.3334, 0.0576], ["Ga", 0.6672, 0.6664, 0.0578], ["Ga", 0.8344, 0.9998, 0.0583], ["Ga", 0.6655, 0.1668, 0.057], ["Ga", 0.8324, 0.4992, 0.0554], ["Ga", 0.9999, 0.8315, 0.0561], ["Ga", 0.9986, 0.3346, 0.0586], ["N", 0.0, 0.5, 0.0716], ["N", 0.1667, 0.8333, 0.0716], ["N", 0.0, 0.0, 0.0716], ["N", 0.1667, 0.3333, 0.0716], ["N", 0.3333, 0.6667, 0.0716], ["N", 0.3333, 0.1667, 0.0716], ["N", 0.5, 0.5, 0.0716], ["N", 0.6667, 0.8333, 0.0716], ["N", 0.5, 0.0, 0.0716], ["N", 0.6667, 0.3333, 0.0716], ["N", 0.8333, 0.6667, 0.0716], ["N", 0.8333, 0.1667, 0.0716], ["Ga", 0.0, 0.5, 0.1149], ["Ga", 0.1667, 0.8333, 0.1149], ["Ga", 0.0, 0.0, 0.1149], ["Ga", 0.1667, 0.3333, 0.1149], ["Ga", 0.3333, 0.6667, 0.1149], ["Ga", 0.3333, 0.1667, 0.1149], ["Ga", 0.5, 0.5, 0.1149], ["Ga", 0.6667, 0.8333, 0.1149], ["Ga", 0.5, 0.0, 0.1149], ["Ga", 0.6667, 0.3333, 0.1149], ["Ga", 0.8333, 0.6667, 0.1149], ["Ga", 0.8333, 0.1667, 0.1149], ["N", 0.1667, 0.6667, 0.129], ["N", 0.3333, 1.0, 0.129], ["N", 0.1667, 0.1667, 0.129], ["N", 0.3333, 0.5, 0.129], ["N", 0.5, 0.8333, 0.129], ["N", 0.5, 0.3333, 0.129], ["N", 0.6667, 0.6667, 0.129], ["N", 0.8333, 1.0, 0.129], ["N", 0.6667, 0.1667, 0.129], ["N", 0.8333, 0.5, 0.129], ["N", 0.0, 0.8333, 0.129], ["N", 1.0, 0.3333, 0.129], ["Ga", 0.1667, 0.6667, 0.1723], ["Ga", 0.3333, 1.0, 0.1723], ["Ga", 0.1667, 0.1667, 0.1723], ["Ga", 0.3333, 0.5, 0.1723], ["Ga", 0.5, 0.8333, 0.1723], ["Ga", 0.5, 0.3333, 0.1723], ["Ga", 0.6667, 0.6667, 0.1723], ["Ga", 0.8333, 1.0, 0.1723], ["Ga", 0.6667, 0.1667, 0.1723], ["Ga", 0.8333, 0.5, 0.1723], ["Ga", 0.0, 0.8333, 0.1723], ["Ga", 1.0, 0.3333, 0.1723], ["N", 0.0, 0.5, 0.1865], ["N", 0.1667, 0.8333, 0.1865], ["N", 0.0, 0.0, 0.1865], ["N", 0.1667, 0.3333, 0.1865], ["N", 0.3333, 0.6667, 0.1865], ["N", 0.3333, 0.1667, 0.1865], ["N", 0.5, 0.5, 0.1865], ["N", 0.6667, 0.8333, 0.1865], ["N", 0.5, 0.0, 0.1865], ["N", 0.6667, 0.3333, 0.1865], ["N", 0.8333, 0.6667, 0.1865], ["N", 0.8333, 0.1667, 0.1865], ["Ga", 0.0, 0.5, 0.2297], ["Ga", 0.1667, 0.8333, 0.2297], ["Ga", 0.0, 0.0, 0.2297], ["Ga", 0.1667, 0.3333, 0.2297], ["Ga", 0.3333, 0.6667, 0.2297], ["Ga", 0.3333, 0.1667, 0.2297], ["Ga", 0.5, 0.5, 0.2297], ["Ga", 0.6667, 0.8333, 0.2297], ["Ga", 0.5, 0.0, 0.2297], ["Ga", 0.6667, 0.3333, 0.2297], ["Ga", 0.8333, 0.6667, 0.2297], ["Ga", 0.8333, 0.1667, 0.2297], ["N", 0.1667, 0.6667, 0.2439], ["N", 0.3333, 1.0, 0.2439], ["N", 0.1667, 0.1667, 0.2439], ["N", 0.3333, 0.5, 0.2439], ["N", 0.5, 0.8333, 0.2439], ["N", 0.5, 0.3333, 0.2439], ["N", 0.6667, 0.6667, 0.2439], ["N", 0.8333, 1.0, 0.2439], ["N", 0.6667, 0.1667, 0.2439], ["N", 0.8333, 0.5, 0.2439], ["N", 0.0, 0.8333, 0.2439], ["N", 1.0, 0.3333, 0.2439], ["H", 0.3333, 1.0, 0.2665], ["H", 0.1667, 0.1667, 0.2665], ["H", 0.3333, 0.5, 0.2665], ["H", 0.5, 0.8333, 0.2665], ["H", 0.6667, 0.6667, 0.2665], ["H", 0.6667, 0.1667, 0.2665], ["H", 0.8333, 0.5, 0.2665], ["H", 0.0, 0.8333, 0.2665], ["H", 1.0, 0.3333, 0.2665], ["O", 0.1589, 0.9815, 0.9109], ["O", 0.9329, 0.1219, 0.7077], ["O", 0.1278, 0.7166, 0.9114], ["O", 0.8118, 0.1735, 0.755], ["Al", 0.5699, 0.5172, 0.8194], ["O", 0.2763, 0.4492, 0.712], ["Al", 0.7599, 0.0173, 0.6915], ["O", 0.0279, 0.4774, 0.9556], ["O", 0.0753, 0.8168, 0.8574], ["O", 0.8295, 0.7258, 0.66], ["O", 0.4392, 0.1623, 0.8022], ["O", 0.1203, 0.3798, 0.8184], ["Al", 0.5182, 0.7455, 0.7794], ["Al", 0.0786, 0.1052, 0.7807], ["O", 0.1392, 0.6254, 0.8599], ["Al", 0.8599, 0.3375, 0.6796], ["O", 0.6251, 0.0209, 0.7131], ["Al", 0.1252, 0.9877, 0.8715], ["O", 0.2112, 0.8211, 0.9594], ["O", 0.3103, 0.64, 0.6582], ["O", 0.8083, 0.9779, 0.9105], ["O", 0.492, 0.4838, 0.9609], ["O", 0.6797, 0.8775, 0.9639], ["Al", 0.0212, 0.5328, 0.7346], ["Al", 0.0401, 0.1948, 0.835], ["O", 0.4787, 0.6069, 0.7527], ["O", 0.745, 0.2279, 0.9211], ["Al", 0.4472, 0.3268, 0.9408], ["O", 0.1619, 0.1457, 0.8155], ["O", 0.3641, 0.7473, 0.7577], ["Al", 0.2202, 0.7583, 0.7766], ["Al", 0.7472, 0.2176, 0.8369], ["O", 0.1907, 0.1587, 0.7074], ["O", 0.9318, 0.1004, 0.8016], ["Al", 0.1372, 0.7579, 0.706], ["Al", 0.6926, 0.8055, 0.8945], ["O", 0.7524, 0.3055, 0.7109], ["O", 0.6876, 0.8884, 0.7672], ["O", 0.2371, 0.0784, 0.7602], ["O", 0.0076, 0.0269, 0.9584], ["O", 0.0104, 0.0117, 0.6591], ["O", 0.4839, 0.843, 0.8077], ["O", 0.3728, 0.6224, 0.8552], ["O", 0.8812, 0.1924, 0.8534], ["O", 0.3135, 0.1579, 0.9609], ["Al", 0.7967, 0.8538, 0.7432], ["Al", 0.3474, 0.6169, 0.7285], ["O", 0.553, 0.6642, 0.8108], ["O", 0.8676, 0.5098, 0.7567], ["Al", 0.0188, 0.6545, 0.8802], ["O", 0.1196, 0.2448, 0.7552], ["O", 0.7571, 0.8519, 0.7047], ["O", 0.5614, 0.7151, 0.9219], ["O", 0.8115, 0.1616, 0.663], ["Al", 0.2642, 0.8943, 0.9227], ["Al", 0.7726, 0.0581, 0.7851], ["Al", 0.5792, 0.1423, 0.9355], ["O", 0.5401, 0.5629, 0.6624], ["O", 0.0084, 0.4679, 0.659], ["O", 0.0125, 0.0594, 0.8667], ["O", 0.7507, 0.6874, 0.8995], ["Al", 0.4302, 0.1827, 0.7615], ["Al", 0.9821, 0.2663, 0.739], ["O", 0.7565, 0.6836, 0.748], ["O", 0.347, 0.1404, 0.6594], ["Al", 0.9097, 0.308, 0.936], ["Al", 0.2785, 0.4498, 0.8396], ["Al", 0.521, 0.7651, 0.8378], ["Al", 0.2934, 0.6884, 0.8827], ["Al", 0.1934, 0.6361, 0.9385], ["O", 0.114, 0.7283, 0.7468], ["O", 0.0042, 0.2563, 0.9117], ["O", 0.3538, 0.8693, 0.861], ["Al", 0.744, 0.407, 0.7833], ["O", 0.0493, 0.8682, 0.7079], ["O", 0.3161, 0.9039, 0.7081], ["O", 0.3449, 0.6705, 0.9627], ["O", 0.5247, 0.9868, 0.9581], ["O", 0.1864, 0.3236, 0.8662], ["Al", 0.1178, 0.0087, 0.7315], ["O", 0.4833, 0.0216, 0.7587], ["O", 0.665, 0.0957, 0.8071], ["O", 0.2819, 0.8914, 0.8037], ["O", 0.8733, 0.1725, 0.9632], ["O", 0.5754, 0.2718, 0.9593], ["O", 0.6508, 0.8567, 0.8624], ["Al", 0.4973, 0.809, 0.9433], ["Al", 0.3917, 0.0465, 0.6828], ["Al", 0.62, 0.3355, 0.6966], ["O", 0.7022, 0.3521, 0.6615], ["O", 0.7811, 0.6638, 0.9586], ["O", 0.6472, 0.4875, 0.7151], ["Al", 0.4551, 0.7977, 0.6703], ["O", 0.4205, 0.3393, 0.7499], ["O", 0.2246, 0.5362, 0.9097], ["Al", 0.7074, 0.5191, 0.8846], ["O", 0.637, 0.4857, 0.787], ["O", 0.1255, 0.6376, 0.8046], ["O", 0.6369, 0.8491, 0.6592], ["O", 0.3049, 0.0974, 0.8584], ["Al", 0.4532, 0.8979, 0.7293], ["O", 0.1914, 0.6193, 0.7099], ["O", 0.6221, 0.2732, 0.7609], ["O", 0.4592, 0.9563, 0.6594], ["O", 0.9708, 0.966, 0.7549], ["O", 0.4296, 0.0637, 0.9111], ["O", 0.128, 0.8101, 0.6608], ["O", 0.8602, 0.5139, 0.8863], ["Al", 0.4737, 0.0071, 0.7999], ["Al", 0.1687, 0.1048, 0.9371], ["Al", 0.8241, 0.5921, 0.7289], ["O", 0.5979, 0.1685, 0.8573], ["Al", 0.1598, 0.4808, 0.6823], ["O", 0.1447, 0.3215, 0.6618], ["Al", 0.4366, 0.0539, 0.8713], ["O", 0.0504, 0.4334, 0.7621], ["O", 0.4848, 0.1759, 0.7103], ["O", 0.466, 0.7642, 0.7073], ["Al", 0.8394, 0.0076, 0.9486], ["Al", 0.0307, 0.454, 0.8006], ["O", 0.9528, 0.6036, 0.7047], ["O", 0.5733, 0.4363, 0.9133], ["Al", 0.3356, 0.2015, 0.8257], ["O", 0.2632, 0.2821, 0.9239], ["Al", 0.6765, 0.7181, 0.6761], ["Al", 1.0, 0.8529, 0.6711], ["Al", 0.2678, 0.3071, 0.7317], ["Al", 0.9058, 0.1164, 0.8854], ["Al", 0.0715, 0.1629, 0.6821], ["Al", 0.1979, 0.7771, 0.8357], ["O", 0.8427, 0.3733, 0.8114], ["O", 0.3907, 0.3872, 0.8254], ["O", 0.3734, 0.8025, 0.9158], ["O", 0.6551, 0.5099, 0.8491], ["Al", 0.6386, 0.6056, 0.9342], ["Al", 0.5742, 0.5145, 0.751], ["Al", 0.6604, 0.1692, 0.7369], ["Al", 0.1866, 0.364, 0.9032], ["O", 0.0009, 0.3774, 0.708]]}, "structure_after_r2scan": {"lattice_angstrom": [[9.567, 5.524, 0.0], [-9.567, 5.524, 0.0], [0.0, 0.0, 45.219]], "sites_fractional": [["Ga", 0.001, 0.4998, 0.6201], ["Ga", 0.1673, 0.8308, 0.6204], ["Ga", 0.0027, 0.0055, 0.6178], ["Ga", 0.1644, 0.3324, 0.6206], ["Ga", 0.3257, 0.6578, 0.6178], ["Ga", 0.3356, 0.165, 0.6208], ["Ga", 0.5042, 0.508, 0.624], ["Ga", 0.664, 0.8366, 0.6175], ["Ga", 0.4951, 0.9992, 0.6189], ["Ga", 0.6681, 0.3378, 0.6219], ["Ga", 0.8319, 0.6718, 0.6199], ["Ga", 0.8299, 0.167, 0.6217], ["N", 0.1639, 0.6651, 0.6052], ["N", 0.3298, 0.9966, 0.6049], ["N", 0.1707, 0.1702, 0.6061], ["N", 0.3337, 0.4951, 0.6064], ["N", 0.4945, 0.8307, 0.6053], ["N", 0.5023, 0.3392, 0.6081], ["N", 0.667, 0.6709, 0.6054], ["N", 0.833, 0.0032, 0.6063], ["N", 0.6641, 0.1677, 0.6069], ["N", 0.8352, 0.5054, 0.6071], ["N", 0.0012, 0.8362, 0.606], ["N", 0.9967, 0.3296, 0.6058], ["Ga", 0.1658, 0.6666, 0.5626], ["Ga", 0.3324, 0.9994, 0.5627], ["Ga", 0.1683, 0.1681, 0.5631], ["Ga", 0.334, 0.4984, 0.5634], ["Ga", 0.4988, 0.8331, 0.5624], ["Ga", 0.5006, 0.3349, 0.5644], ["Ga", 0.6662, 0.6662, 0.5629], ["Ga", 0.8334, 0.0012, 0.5628], ["Ga", 0.6666, 0.1673, 0.5635], ["Ga", 0.8336, 0.5007, 0.5636], ["Ga", 0.0003, 0.8332, 0.563], ["Ga", 0.9996, 0.3325, 0.5632], ["N", 0.0, 0.5, 0.5489], ["N", 0.1667, 0.8333, 0.5489], ["N", 0.0, 0.0, 0.5489], ["N", 0.1667, 0.3333, 0.5489], ["N", 0.3333, 0.6667, 0.5489], ["N", 0.3333, 0.1667, 0.5489], ["N", 0.5, 0.5, 0.5489], ["N", 0.6667, 0.8333, 0.5489], ["N", 0.5, 0.0, 0.5489], ["N", 0.6667, 0.3333, 0.5489], ["N", 0.8333, 0.6667, 0.5489], ["N", 0.8333, 0.1667, 0.5489], ["Ga", 0.0, 0.5, 0.5056], ["Ga", 0.1667, 0.8333, 0.5056], ["Ga", 0.0, 0.0, 0.5056], ["Ga", 0.1667, 0.3333, 0.5056], ["Ga", 0.3333, 0.6667, 0.5056], ["Ga", 0.3333, 0.1667, 0.5056], ["Ga", 0.5, 0.5, 0.5056], ["Ga", 0.6667, 0.8333, 0.5056], ["Ga", 0.5, 0.0, 0.5056], ["Ga", 0.6667, 0.3333, 0.5056], ["Ga", 0.8333, 0.6667, 0.5056], ["Ga", 0.8333, 0.1667, 0.5056], ["N", 0.1667, 0.6667, 0.4915], ["N", 0.3333, 1.0, 0.4915], ["N", 0.1667, 0.1667, 0.4915], ["N", 0.3333, 0.5, 0.4915], ["N", 0.5, 0.8333, 0.4915], ["N", 0.5, 0.3333, 0.4915], ["N", 0.6667, 0.6667, 0.4915], ["N", 0.8333, 1.0, 0.4915], ["N", 0.6667, 0.1667, 0.4915], ["N", 0.8333, 0.5, 0.4915], ["N", 0.0, 0.8333, 0.4915], ["N", 1.0, 0.3333, 0.4915], ["Ga", 0.1667, 0.6667, 0.4482], ["Ga", 0.3333, 1.0, 0.4482], ["Ga", 0.1667, 0.1667, 0.4482], ["Ga", 0.3333, 0.5, 0.4482], ["Ga", 0.5, 0.8333, 0.4482], ["Ga", 0.5, 0.3333, 0.4482], ["Ga", 0.6667, 0.6667, 0.4482], ["Ga", 0.8333, 1.0, 0.4482], ["Ga", 0.6667, 0.1667, 0.4482], ["Ga", 0.8333, 0.5, 0.4482], ["Ga", 0.0, 0.8333, 0.4482], ["Ga", 1.0, 0.3333, 0.4482], ["N", 0.0, 0.5, 0.434], ["N", 0.1667, 0.8333, 0.434], ["N", 0.0, 0.0, 0.434], ["N", 0.1667, 0.3333, 0.434], ["N", 0.3333, 0.6667, 0.434], ["N", 0.3333, 0.1667, 0.434], ["N", 0.5, 0.5, 0.434], ["N", 0.6667, 0.8333, 0.434], ["N", 0.5, 0.0, 0.434], ["N", 0.6667, 0.3333, 0.434], ["N", 0.8333, 0.6667, 0.434], ["N", 0.8333, 0.1667, 0.434], ["Ga", 0.0, 0.5, 0.3907], ["Ga", 0.1667, 0.8333, 0.3907], ["Ga", 0.0, 0.0, 0.3907], ["Ga", 0.1667, 0.3333, 0.3907], ["Ga", 0.3333, 0.6667, 0.3907], ["Ga", 0.3333, 0.1667, 0.3907], ["Ga", 0.5, 0.5, 0.3907], ["Ga", 0.6667, 0.8333, 0.3907], ["Ga", 0.5, 0.0, 0.3907], ["Ga", 0.6667, 0.3333, 0.3907], ["Ga", 0.8333, 0.6667, 0.3907], ["Ga", 0.8333, 0.1667, 0.3907], ["N", 0.1667, 0.6667, 0.3766], ["N", 0.3333, 1.0, 0.3766], ["N", 0.1667, 0.1667, 0.3766], ["N", 0.3333, 0.5, 0.3766], ["N", 0.5, 0.8333, 0.3766], ["N", 0.5, 0.3333, 0.3766], ["N", 0.6667, 0.6667, 0.3766], ["N", 0.8333, 1.0, 0.3766], ["N", 0.6667, 0.1667, 0.3766], ["N", 0.8333, 0.5, 0.3766], ["N", 0.0, 0.8333, 0.3766], ["N", 1.0, 0.3333, 0.3766], ["H", 0.3333, 1.0, 0.354], ["H", 0.1667, 0.1667, 0.354], ["H", 0.3333, 0.5, 0.354], ["H", 0.5, 0.8333, 0.354], ["H", 0.6667, 0.6667, 0.354], ["H", 0.6667, 0.1667, 0.354], ["H", 0.8333, 0.5, 0.354], ["H", 0.0, 0.8333, 0.354], ["H", 1.0, 0.3333, 0.354], ["Ga", 0.0012, 0.4984, 0.9972], ["Ga", 0.173, 0.833, 0.9981], ["Ga", 0.0036, 0.9993, 0.0002], ["Ga", 0.1667, 0.3325, 0.0078], ["Ga", 0.3332, 0.6668, 0.0025], ["Ga", 0.3372, 0.1655, 0.0011], ["Ga", 0.5016, 0.5011, 0.0006], ["Ga", 0.6687, 0.8345, 0.003], ["Ga", 0.5027, 0.997, 0.9986], ["Ga", 0.6558, 0.3272, 0.9971], ["Ga", 0.8263, 0.6646, 0.9962], ["Ga", 0.8352, 0.1663, 0.0027], ["N", 0.1624, 0.6625, 0.0141], ["N", 0.3375, 0.9996, 0.0141], ["N", 0.1679, 0.1653, 0.0149], ["N", 0.3336, 0.499, 0.0153], ["N", 0.5002, 0.8335, 0.0156], ["N", 0.4988, 0.3336, 0.0152], ["N", 0.665, 0.6665, 0.0154], ["N", 0.8399, 0.0013, 0.0156], ["N", 0.6672, 0.167, 0.0135], ["N", 0.8305, 0.4953, 0.0105], ["N", 0.0016, 0.8304, 0.0119], ["N", 0.0012, 0.3361, 0.0153], ["Ga", 0.165, 0.666, 0.057], ["Ga", 0.3341, 0.9991, 0.057], ["Ga", 0.1668, 0.1647, 0.0584], ["Ga", 0.3356, 0.5016, 0.0585], ["Ga", 0.5003, 0.8344, 0.0579], ["Ga", 0.5005, 0.3335, 0.0575], ["Ga", 0.6671, 0.6665, 0.0576], ["Ga", 0.8344, 0.9999, 0.0581], ["Ga", 0.6654, 0.1669, 0.0568], ["Ga", 0.8324, 0.4992, 0.0553], ["Ga", 0.9999, 0.8317, 0.056], ["Ga", 0.9988, 0.3348, 0.0585], ["N", 0.0, 0.5, 0.0716], ["N", 0.1667, 0.8333, 0.0716], ["N", 0.0, 0.0, 0.0716], ["N", 0.1667, 0.3333, 0.0716], ["N", 0.3333, 0.6667, 0.0716], ["N", 0.3333, 0.1667, 0.0716], ["N", 0.5, 0.5, 0.0716], ["N", 0.6667, 0.8333, 0.0716], ["N", 0.5, 0.0, 0.0716], ["N", 0.6667, 0.3333, 0.0716], ["N", 0.8333, 0.6667, 0.0716], ["N", 0.8333, 0.1667, 0.0716], ["Ga", 0.0, 0.5, 0.1149], ["Ga", 0.1667, 0.8333, 0.1149], ["Ga", 0.0, 0.0, 0.1149], ["Ga", 0.1667, 0.3333, 0.1149], ["Ga", 0.3333, 0.6667, 0.1149], ["Ga", 0.3333, 0.1667, 0.1149], ["Ga", 0.5, 0.5, 0.1149], ["Ga", 0.6667, 0.8333, 0.1149], ["Ga", 0.5, 0.0, 0.1149], ["Ga", 0.6667, 0.3333, 0.1149], ["Ga", 0.8333, 0.6667, 0.1149], ["Ga", 0.8333, 0.1667, 0.1149], ["N", 0.1667, 0.6667, 0.129], ["N", 0.3333, 1.0, 0.129], ["N", 0.1667, 0.1667, 0.129], ["N", 0.3333, 0.5, 0.129], ["N", 0.5, 0.8333, 0.129], ["N", 0.5, 0.3333, 0.129], ["N", 0.6667, 0.6667, 0.129], ["N", 0.8333, 1.0, 0.129], ["N", 0.6667, 0.1667, 0.129], ["N", 0.8333, 0.5, 0.129], ["N", 0.0, 0.8333, 0.129], ["N", 1.0, 0.3333, 0.129], ["Ga", 0.1667, 0.6667, 0.1723], ["Ga", 0.3333, 1.0, 0.1723], ["Ga", 0.1667, 0.1667, 0.1723], ["Ga", 0.3333, 0.5, 0.1723], ["Ga", 0.5, 0.8333, 0.1723], ["Ga", 0.5, 0.3333, 0.1723], ["Ga", 0.6667, 0.6667, 0.1723], ["Ga", 0.8333, 1.0, 0.1723], ["Ga", 0.6667, 0.1667, 0.1723], ["Ga", 0.8333, 0.5, 0.1723], ["Ga", 0.0, 0.8333, 0.1723], ["Ga", 1.0, 0.3333, 0.1723], ["N", 0.0, 0.5, 0.1865], ["N", 0.1667, 0.8333, 0.1865], ["N", 0.0, 0.0, 0.1865], ["N", 0.1667, 0.3333, 0.1865], ["N", 0.3333, 0.6667, 0.1865], ["N", 0.3333, 0.1667, 0.1865], ["N", 0.5, 0.5, 0.1865], ["N", 0.6667, 0.8333, 0.1865], ["N", 0.5, 0.0, 0.1865], ["N", 0.6667, 0.3333, 0.1865], ["N", 0.8333, 0.6667, 0.1865], ["N", 0.8333, 0.1667, 0.1865], ["Ga", 0.0, 0.5, 0.2297], ["Ga", 0.1667, 0.8333, 0.2297], ["Ga", 0.0, 0.0, 0.2297], ["Ga", 0.1667, 0.3333, 0.2297], ["Ga", 0.3333, 0.6667, 0.2297], ["Ga", 0.3333, 0.1667, 0.2297], ["Ga", 0.5, 0.5, 0.2297], ["Ga", 0.6667, 0.8333, 0.2297], ["Ga", 0.5, 0.0, 0.2297], ["Ga", 0.6667, 0.3333, 0.2297], ["Ga", 0.8333, 0.6667, 0.2297], ["Ga", 0.8333, 0.1667, 0.2297], ["N", 0.1667, 0.6667, 0.2439], ["N", 0.3333, 1.0, 0.2439], ["N", 0.1667, 0.1667, 0.2439], ["N", 0.3333, 0.5, 0.2439], ["N", 0.5, 0.8333, 0.2439], ["N", 0.5, 0.3333, 0.2439], ["N", 0.6667, 0.6667, 0.2439], ["N", 0.8333, 1.0, 0.2439], ["N", 0.6667, 0.1667, 0.2439], ["N", 0.8333, 0.5, 0.2439], ["N", 0.0, 0.8333, 0.2439], ["N", 1.0, 0.3333, 0.2439], ["H", 0.3333, 1.0, 0.2665], ["H", 0.1667, 0.1667, 0.2665], ["H", 0.3333, 0.5, 0.2665], ["H", 0.5, 0.8333, 0.2665], ["H", 0.6667, 0.6667, 0.2665], ["H", 0.6667, 0.1667, 0.2665], ["H", 0.8333, 0.5, 0.2665], ["H", 0.0, 0.8333, 0.2665], ["H", 1.0, 0.3333, 0.2665], ["O", 0.1622, 0.9853, 0.9109], ["O", 0.9419, 0.1264, 0.708], ["O", 0.1263, 0.7194, 0.9125], ["O", 0.8221, 0.1783, 0.7553], ["Al", 0.5778, 0.5202, 0.8195], ["O", 0.2861, 0.4546, 0.7122], ["Al", 0.7691, 0.0214, 0.6923], ["O", 0.03, 0.4788, 0.9558], ["O", 0.0803, 0.821, 0.8577], ["O", 0.8356, 0.7307, 0.6601], ["O", 0.4486, 0.1672, 0.8027], ["O", 0.1289, 0.3845, 0.8183], ["Al", 0.528, 0.7505, 0.7797], ["Al", 0.0878, 0.1098, 0.7811], ["O", 0.1439, 0.6302, 0.8605], ["Al", 0.8691, 0.3396, 0.6801], ["O", 0.6344, 0.026, 0.7135], ["Al", 0.1308, 0.9922, 0.8712], ["O", 0.2169, 0.8271, 0.9598], ["O", 0.3171, 0.6442, 0.6585], ["O", 0.811, 0.9806, 0.9105], ["O", 0.4933, 0.4851, 0.9607], ["O", 0.6817, 0.8792, 0.9638], ["Al", 0.0316, 0.5387, 0.735], ["Al", 0.0477, 0.1997, 0.8351], ["O", 0.4887, 0.6122, 0.7529], ["O", 0.7464, 0.2299, 0.9217], ["Al", 0.4481, 0.3286, 0.9404], ["O", 0.1699, 0.1492, 0.816], ["O", 0.3735, 0.7523, 0.7581], ["Al", 0.2301, 0.7638, 0.7772], ["Al", 0.7539, 0.2225, 0.8371], ["O", 0.2008, 0.1651, 0.7077], ["O", 0.9408, 0.1055, 0.8017], ["Al", 0.1467, 0.7637, 0.7066], ["Al", 0.6969, 0.8075, 0.8946], ["O", 0.7623, 0.3103, 0.7111], ["O", 0.6974, 0.8938, 0.7675], ["O", 0.2481, 0.0844, 0.7604], ["O", 0.0089, 0.0288, 0.9583], ["O", 0.0178, 0.015, 0.6594], ["O", 0.4931, 0.8476, 0.8079], ["O", 0.3791, 0.6255, 0.8553], ["O", 0.888, 0.1971, 0.8535], ["O", 0.3133, 0.1615, 0.961], ["Al", 0.8069, 0.8591, 0.7437], ["Al", 0.3565, 0.6216, 0.729], ["O", 0.5605, 0.6671, 0.811], ["O", 0.8773, 0.5147, 0.757], ["Al", 0.0228, 0.6586, 0.8805], ["O", 0.1305, 0.2504, 0.7556], ["O", 0.765, 0.8553, 0.7051], ["O", 0.5639, 0.7172, 0.9218], ["O", 0.819, 0.1631, 0.6632], ["Al", 0.2649, 0.8963, 0.9228], ["Al", 0.7815, 0.0631, 0.7855], ["Al", 0.5803, 0.1435, 0.9357], ["O", 0.5473, 0.5638, 0.6625], ["O", 0.0157, 0.4704, 0.6592], ["O", 0.0174, 0.0627, 0.8667], ["O", 0.7543, 0.6891, 0.8999], ["Al", 0.4405, 0.1884, 0.7621], ["Al", 0.993, 0.2724, 0.7397], ["O", 0.7673, 0.6894, 0.7486], ["O", 0.349, 0.1393, 0.6593], ["Al", 0.9125, 0.3105, 0.9357], ["Al", 0.2866, 0.4528, 0.8395], ["Al", 0.5279, 0.7677, 0.8378], ["Al", 0.299, 0.6909, 0.8824], ["Al", 0.1954, 0.6386, 0.9382], ["O", 0.1249, 0.7348, 0.7473], ["O", 0.007, 0.2581, 0.9116], ["O", 0.359, 0.8728, 0.8616], ["Al", 0.7533, 0.4121, 0.7835], ["O", 0.0609, 0.8754, 0.7081], ["O", 0.3261, 0.9086, 0.708], ["O", 0.346, 0.6716, 0.9627], ["O", 0.5266, 0.9877, 0.9581], ["O", 0.1926, 0.3275, 0.8661], ["Al", 0.129, 0.0152, 0.7319], ["O", 0.4921, 0.0269, 0.7589], ["O", 0.6737, 0.101, 0.8073], ["O", 0.2912, 0.8966, 0.8043], ["O", 0.8764, 0.1753, 0.9632], ["O", 0.5749, 0.2719, 0.9595], ["O", 0.6568, 0.8592, 0.8626], ["Al", 0.4982, 0.8098, 0.9431], ["Al", 0.4004, 0.0521, 0.6829], ["Al", 0.6312, 0.3415, 0.6969], ["O", 0.7098, 0.354, 0.6615], ["O", 0.7814, 0.6635, 0.9587], ["O", 0.6588, 0.4942, 0.7153], ["Al", 0.4613, 0.8022, 0.6709], ["O", 0.4319, 0.3451, 0.7499], ["O", 0.2261, 0.5385, 0.9095], ["Al", 0.7126, 0.5209, 0.8849], ["O", 0.6464, 0.4906, 0.7872], ["O", 0.1342, 0.6429, 0.8051], ["O", 0.641, 0.8489, 0.6593], ["O", 0.3113, 0.1013, 0.8587], ["Al", 0.4624, 0.9031, 0.7297], ["O", 0.2006, 0.6245, 0.7102], ["O", 0.6321, 0.2783, 0.7611], ["O", 0.4664, 0.9604, 0.6593], ["O", 0.9811, 0.9716, 0.7551], ["O", 0.4317, 0.065, 0.9113], ["O", 0.1323, 0.8116, 0.6606], ["O", 0.8653, 0.5159, 0.8868], ["Al", 0.4827, 0.0119, 0.8003], ["Al", 0.17, 0.1081, 0.9368], ["Al", 0.8348, 0.5983, 0.7295], ["O", 0.6043, 0.1713, 0.8577], ["Al", 0.1682, 0.4849, 0.683], ["O", 0.1511, 0.3245, 0.662], ["Al", 0.4423, 0.0573, 0.8714], ["O", 0.0609, 0.4393, 0.7624], ["O", 0.495, 0.1818, 0.7098], ["O", 0.4741, 0.7687, 0.7076], ["Al", 0.8409, 0.0102, 0.9484], ["Al", 0.0395, 0.4595, 0.8009], ["O", 0.9632, 0.6106, 0.7053], ["O", 0.5763, 0.4376, 0.9133], ["Al", 0.3439, 0.2053, 0.8259], ["O", 0.266, 0.2853, 0.9236], ["Al", 0.6818, 0.7195, 0.6768], ["Al", 0.0065, 0.8559, 0.6717], ["Al", 0.279, 0.3131, 0.732], ["Al", 0.9093, 0.1178, 0.8852], ["Al", 0.0802, 0.1665, 0.6826], ["Al", 0.2038, 0.7815, 0.836], ["O", 0.8515, 0.3782, 0.8116], ["O", 0.3988, 0.3904, 0.8256], ["O", 0.3732, 0.803, 0.916], ["O", 0.6614, 0.5122, 0.8494], ["Al", 0.6403, 0.6066, 0.934], ["Al", 0.5845, 0.5202, 0.7514], ["Al", 0.6709, 0.1743, 0.7374], ["Al", 0.1893, 0.3671, 0.9029], ["O", 0.0104, 0.3817, 0.7084]]}, "definitions": "The barrier for holes is the channel's valence edge less the insulator's, and that for electrons is the insulator's conduction edge less the channel's. By our own rule, the glass's valence edge passes over one filled level for every 20 anions, which in oxides usually puts it 0.2 to 0.7 eV under the highest, and with nitrogen can put it further. Its conduction edge passes over up to as many empty levels that are spread over fewer than ten atoms.", "notes_on_the_results": {"known_limit": "Against 12 measured cases on GaN and SiC, ten of this method's conduction edges were within about 0.8 eV, as often high as low. MgO's was about 3 eV too low, and that of an oxide of Al and Ti 1.5 eV too high. So a change in the barrier for electrons between insulators was no better than predicting none. "}, "run_times": ["r²SCAN and HSE06 on the channel's crystal (4 atoms): 11 s on 16 vCPUs (Intel Xeon).", "melt, quench and vibrations of the glass with PET-MAD, 6 runs (125 atoms): 1,840 to 2,189 s each on 4 vCPUs (Intel Xeon).", "r²SCAN relaxation of the glass in the DFT code, 6 runs (125 atoms): 111 to 282 s each on 16 vCPUs (AMD EPYC, Intel Xeon).", "levels of the glass in the DFT code, once with HSE06 and twice with dielectric-dependent PBE0, 6 runs (125 atoms): 141 to 354 s each on 16 vCPUs (AMD EPYC, Intel Xeon).", "melt and quench of the insulator on the channel with PET-MAD, 10 runs (307 atoms): 891 to 2,521 s each on 16 vCPUs (AMD EPYC, Intel Xeon).", "r²SCAN relaxation of the stack in the DFT code, 10 runs (397 atoms): 236 to 641 s each on 16 vCPUs (AMD EPYC, Intel Xeon)."]}